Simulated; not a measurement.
{"formula": "Ca2ZnSb2", "space_group": "P2_1/c", "property": "orbital make-up of the electronic states", "method": {"name": "r²SCAN+rVV10, with Löwdin's projections of the states", "program": "our DFT code", "known_error": "In our tests on 61 crystals, our DFT code and VASP agreed within 0.05 eV on a centre and 1 point on a share nine times in ten, but another choice of orbitals often changes a share by 10 to 60% of itself, and typically moves a centre by 0.1 eV, or by 0.3 for an early metal's d and 0.7 for a metal's p."}, "notes": ["Our DFT code projects the states on free atoms' orbitals, made orthogonal by Löwdin's method, and our own script averages over energy, so counts and shares are approximate.", "A shell's centre is the mean energy of the middle 80% of its filled states, over all its element's atoms, and its marks are the means around their 10% and 90% points. Its count includes its share of the bonds, so a formally empty shell has one too.", "In our tests against measurement (in arXiv:1505.05245 and arXiv:2007.11150), r²SCAN put the d states of Zn and Cd 1.6 to 3.2 eV too high.", "Energies are from the valence-band top, and states are counted down to −17 eV. A shell may have gaps between its marks, so its centre is a mean and needn't be a level. Weight in a distant band can pull a mark far out, and the centre too.", "The shares of the highest filled and the lowest empty state are means over any states that are degenerate with them. Those within 0.3 eV can differ, since a flatter band nearby can outweigh that state.", "The rest of the states lies in shells that aren't named, such as most elements' outer s, or in no orbital, as between the atoms. Most metals' empty p shells aren't projected on, so their neighbours' counts and shares take in part of that weight.", "The empty d shell of Ca is projected on for the shares, and not for the counts.", "The d shell of Ca is wide enough to take in part of the neighbours' states, so its weight in the filled states can be too high.", "These states are calculated without spin–orbit coupling, which would split Sb 5p.", "The remaining notes are on the crystal's structure and ground state.", "Without spin–orbit coupling, a narrow gap in r²SCAN+rVV10 of a compound of Sb, Te, Hg or Tl can be too wide as well as too narrow.", "With spin–orbit coupling a gap in r²SCAN+rVV10 is usually too narrow, so it needn't be nearer the real one than the gap without."], "caution": "The crystal's structure or ground state is in some doubt; see the notes after the results.", "values": {"filled_shells": {"Zn 3d": {"electrons_per_atom": 10.0, "centre_eV": -7.79, "lower_mark_eV": -8.0, "upper_mark_eV": -7.6}, "Sb 5s": {"electrons_per_atom": 1.8, "centre_eV": -9.27, "lower_mark_eV": -10.2, "upper_mark_eV": -6.0}, "Sb 5p": {"electrons_per_atom": 4.8, "centre_eV": -2.2, "lower_mark_eV": -4.5, "upper_mark_eV": -1.0}}, "shares_within_0.3_eV_of_the_valence_band_top_percent": {"Sb 5p": 86, "Ca 3d": 9, "Zn 3d": 1, "the rest": 3}, "shares_within_0.3_eV_of_the_conduction_band_bottom_percent": {"Ca 3d": 47, "Sb 5p": 17, "Sb 5s": 2, "the rest": 34}, "shares_of_the_highest_filled_state_percent": {"Sb 5p": 93, "Ca 3d": 4, "Zn 3d": 1, "Sb 5s": 1, "the rest": 2}, "shares_of_the_lowest_empty_state_percent": {"Ca 3d": 55, "Sb 5p": 16, "Sb 5s": 2, "the rest": 27}}, "structure": {"cell": {"a": 9.162, "b": 7.909, "c": 7.655, "beta": 90.67}, "sites": [["Ca", "4e", 0.0961, 0.2435, 0.4994], ["Ca", "4e", 0.3543, 0.7134, 0.9909], ["Zn", "4e", 0.3786, 0.0837, 0.8314], ["Sb", "4e", 0.1311, 0.5693, 0.2554], ["Sb", "4e", 0.374, 0.0952, 0.2191]], "relaxed_in": "r²SCAN+rVV10", "starting_structure": "a calculated one from the Alexandria database"}, "ground_state": {"method": "r²SCAN+rVV10", "program": "our DFT code", "energy_above_hull_meV_per_atom": 11, "magnetic_order": "none"}, "notes_on_the_results": {"notes": ["The remaining notes are on the crystal's structure and ground state.", "The crystal lies 11 meV per atom above another structure of this formula, one built by analogy with a form of Ca₂CdSb₂, in space group Pnma."]}, "run_times": {"this_property": ["Our DFT code, r²SCAN+rVV10 single point with density of states, 2 runs (20 atoms, 4×4×4 k-mesh, 336-point k-mesh for the density of states): 45 s each on 16 vCPUs (AMD EPYC).", "Of these, the runs added for the analysis of the shells (methods run: r²SCAN+rVV10) used 12 vCPU-minutes.", "Of these, the runs added for the analysis of the band edges (methods run: r²SCAN+rVV10) used 12 vCPU-minutes.", "A calculation may also rest on runs that weren't added for it."]}}